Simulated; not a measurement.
{"property": "capture of carriers at a defect's level", "host": "α-Al₂O₃", "formula": "Al2O3", "space_group": "R-3c", "defect": "C on a site of Al next to Hf on a site of Al", "symbol": "C_Al–Hf_Al", "level": "(-1/-2)", "method": "Every value is calculated by DFT, and not measured, in our plane-wave PAW DFT code. Each is under its method's name: the screened hybrid HSE06; DD-r²SCAN, which is r²SCAN with a share of 1/ε∞ = 0.322 of unscreened exact exchange; the middle-range hybrid HISS; or plain r²SCAN, whose gap is too narrow. The cell has 190 sites, on r²SCAN's lattice, with one mean-value k-point and smooth cutoffs centred on 510 eV (HSE06 and HISS) and 540 eV (DD-r²SCAN and r²SCAN). Each charge's start came from a search of many sites, shapes and spins in r²SCAN and HSE06, on an earlier build. HSE06 relaxed those starts. To find two states that a downhill path joins, one charge's structure is then given the other charge and relaxed. Each method relaxed both states at those spins, and followed each along the line through the minima, with closed shells kept unpolarised. Lower electronic states were searched for at both minima's structures, and not at the other points. The points take a looser SCF tolerance than the default, which moved a test's energy by under 0.2 meV. Where the carrier leaves its orbital on the defect, the difference of the two curves is extended as a straight line. Levels have Kumagai and Oba's correction (Phys. Rev. B 89, 195205), and count from that method's own band edges. The ions beyond the cell are added, as a second vibration that a point charge displaces, to the relaxation energies, Huang–Rhys factors, light, barriers and cross-sections. Cross-sections follow Alkauskas, Yan and Van de Walle (Phys. Rev. B 90, 075202), on each method's anharmonic curves. All take HSE06's electron–phonon coupling with the bands within 26 meV of the edge, uncorrected for the cell's charge, and a point charge's Sommerfeld factor at HSE06's harmonic mean mass. That analysis is by our own code. There is no spin–orbit coupling, dispersion term, vibrational entropy or narrowing of the gap by vibrations.", "lab_check": {"result": "This kind missed most of the marks that were set before it was compared with measurements. Only its levels passed. The figures are HSE06's, mostly for Si, Ge and GaN, and no gate oxide or silicon nitride was checked.", "levels": "Passed in HSE06 and DD-r²SCAN, and missed in the other two. 55 of 57 were found, and missed by 0.13 eV on average (10% of the gap), and by up to 0.67. DD-r²SCAN's missed by 0.13, HISS's by 0.18 and r²SCAN's by 0.28. Differences within a host missed by 0.14 eV, which is 90% of their mean size, though those over 0.2 eV had the right sign in 93% of pairs. The only three in oxides (Ga₂O₃ and ZnO) were all about 0.4 eV too shallow (34 to 71% of their depth). HSE06's gaps of GaN and AlN are 8% too narrow, and the other hybrids' 5 to 16% too wide. Oxides' gaps may be further off.", "relaxation_energies": "Missed. 20 were too large by 0.17 eV on average (53% of the measured mean), as an offset and not a factor, and the other hybrids' were larger still. In GaN about 0.07 eV of that comes from how the measured ones are defined. Changes within a host were good to 28%, and those over 0.1 eV had the right sign in 96% of pairs. Ten phonon energies were 37% too low, largely as they leave out the ions beyond the cell.", "light": "Missed. All 16 energies were too low, by 0.45 eV on average (17%; DD-r²SCAN's missed by 12% and HISS's by 11%) and by up to 1.3 in ZnO, though changes over 0.2 eV within a host all had the right sign. Ten widths in GaN were within 11% on average, but their order was unreliable.", "cross_sections": "Missed badly. 30 of 44 got a value. The 16 that release under three times their relaxation energy were off by a median factor of 10, and by up to 10⁵. The other 14 were off by a median factor of about 6,000, and by up to 10¹⁰ or more, nearly all too low, as were all 7 at attractive centres.", "barriers": "Missed. The cross-sections' own had a value for only 11, which missed by 0.02 eV on average, or as much as their size. Of the 16 classical barriers on the curves, 8 were under 0.1 eV, and the rest were 0.12 to 2.3 eV. So a high barrier or a small cross-section here doesn't show that the real capture is slow."}, "known_error": "A random sample, of 69 levels of 25 defects, was repeated in HSE06 in a cell about twice as large, at one k-point. In gaps over 2 eV the levels moved by 0.3% of the gap on average, the relaxation energies by 1.5% of their mean and the barriers by 5% of theirs. In narrower gaps those were 1.3%, 7% and 27%, the last mostly in a few cases. Cross-sections typically moved under twofold, but at worst by over 10⁵ (in Ge). By the later, fuller set of those repeats, about one in nine distances between the minima, and one in seven Huang–Rhys factors, moved by 10% or more. Searching 26 crossings in all coordinates changed their barriers by about 20% of their mean, and lowered 5 by over 0.1 eV. In a small cell, VASP's HSE06 repeated 172 sums of the two relaxation energies to 0.3% of their mean in the wider gaps, and to 0.5% in the narrower. In one more it ended in another electronic state, and was 55% higher. A barrier that rests on an extended curve is rough. Searching 61 defects again, with three times the random moves, found a lower state at 7 of their 183 stable charges (4%).", "definitions": "Q is the mass-weighted distance along the straight line from the higher charge's minimum (x = 0) to the lower's (x = 1). A charge's relaxation energy is its energy at the other's structure above its own minimum. Its phonon energy is from the cell's curvature along Q about that minimum, and its Huang–Rhys factor counts the phonons in its relaxation. A barrier on the curves is the least classical energy at which the two states meet, with the carrier at its band's edge. Tunnelling or a crossing off the line can make a real activation energy far lower, and a repulsive centre's field adds to it. Marcus's is (released − λ)²/4λ, for the mean relaxation energy λ, where the two are within twofold. A capture is inverted if it releases more than the final charge's relaxation energy. Light's energies are vertical ones, between the level and that band's edge. They're given where they lie in the gap and both charges keep the carrier on the defect, and don't show that it glows. A width is at half height, for a Gaussian. It takes one vibration along the line for all those in the cell, and so is narrower than they would give wherever soft and stiff ones both take part. A cross-section is for direct capture by many phonons alone, into one final structure, and is the coefficient over √(3kT/m), with the density-of-states mass. It leaves out capture through excited or hydrogen-like states, other vibrations, Auger capture and light, so a real one can be far larger. The carrier is taken to be in its band, though many oxides trap holes by themselves. A host's atom between the sites, with an empty site beside it, has sometimes just swung aside by about 1 Å, with its bonds whole. A small v is a vacancy.", "notes_with_values_in_HSE06_unless_they_name_another_method": ["Some of these results are doubtful; see the notes after them."], "band_gap_eV": {"HSE06": 8.11, "DD-r²SCAN": 10.15, "HISS": 9.45, "r²SCAN": 7.15}, "level_above_valence_band_eV": {"HSE06": 5.48, "DD-r²SCAN": 6.63, "HISS": 6.14, "r²SCAN": 4.84}, "distance_between_the_minima_u½Å": {"HSE06": 4.57, "DD-r²SCAN": 4.58, "HISS": 4.58, "r²SCAN": 4.56}, "longest_move_of_an_atom_Å": {"HSE06": 0.69, "DD-r²SCAN": 0.66, "HISS": 0.66, "r²SCAN": 0.69}, "part_of_each_relaxation_energy_from_ions_beyond_the_cell_eV": 0.39, "states": [{"charge": -1, "net_spin_μB": 1, "structure_in_HSE06": "One C lies 0.75 Å from a 6-fold site of Al, with 1 O at 1.27 Å and 1 Hf at 2.24 Å. One Hf lies 0.42 Å from a 6-fold site of Al, with 7 O at 1.92 to 2.86 Å and 1 C at 2.24 Å. Those two atoms are 2.24 Å apart.", "relaxation_energy_eV": {"HSE06": 2.05, "DD-r²SCAN": 2.18, "HISS": 2.21, "r²SCAN": 2.01}, "phonon_energy_meV": {"HSE06": 48, "DD-r²SCAN": 48, "HISS": 48, "r²SCAN": 48}, "Huang_Rhys_factor": {"HSE06": 38.0, "DD-r²SCAN": 41.0, "HISS": 41.0, "r²SCAN": 38.0}}, {"charge": -2, "net_spin_μB": 0, "structure_in_HSE06": "One C lies 0.85 Å from a 4-fold site of O, with 1 O at 1.28 Å, 1 Al at 1.98 Å and 1 Hf at 2.41 Å. One Hf lies 0.54 Å from a 6-fold site of Al, with 7 O at 1.90 to 2.85 Å and 1 C at 2.41 Å. A 6-fold site of Al is empty, 1.31 Å from the C and 2.27 Å from the Hf. Those two atoms are 2.41 Å apart. Of the host's other atoms, these have drawn apart: O–Al from 1.97 to 2.59 Å.", "relaxation_energy_eV": {"HSE06": 2.12, "DD-r²SCAN": 2.23, "HISS": 2.25, "r²SCAN": 1.98}, "phonon_energy_meV": {"HSE06": 63, "DD-r²SCAN": 62, "HISS": 63, "r²SCAN": 62}, "Huang_Rhys_factor": {"HSE06": 31.0, "DD-r²SCAN": 33.0, "HISS": 33.0, "r²SCAN": 29.0}}], "electron_capture": {"reaction": "C_Al–Hf_Al(-1) + e⁻ → C_Al–Hf_Al(-2)", "centre": "repulsive", "energy_released_eV": {"HSE06": 2.63, "DD-r²SCAN": 3.52, "HISS": 3.31, "r²SCAN": 2.31}, "barrier_on_the_curves_eV": {"HSE06": "not found, as the level stops moving", "DD-r²SCAN": "not found, as the level stops moving", "HISS": "not found, as the level stops moving", "r²SCAN": 0.07}, "Marcus's_barrier_eV": {"HSE06": 0.04, "DD-r²SCAN": 0.2, "HISS": 0.13, "r²SCAN": 0.01}, "emitted_light_eV": {"HSE06": 0.51, "DD-r²SCAN": 1.29, "HISS": 1.05, "r²SCAN": 0.33}, "absorbed_light_that_frees_the_carrier_eV": {"HSE06": 4.69, "DD-r²SCAN": 5.7, "HISS": 5.51, "r²SCAN": 4.32}, "direct_multiphonon_cross_section_at_300_K_cm²": {"r²SCAN": 8e-17}, "in_HSE06": {"coupling_eV_per_u½Å": 0.028, "coupling_taken_at": "C_Al–Hf_Al(-2)", "Sommerfeld_factor_at_300_K": 0.011}}, "hole_capture": {"reaction": "C_Al–Hf_Al(-2) + h⁺ → C_Al–Hf_Al(-1)", "centre": "attractive", "energy_released_eV": {"HSE06": 5.48, "DD-r²SCAN": 6.63, "HISS": 6.14, "r²SCAN": 4.84}, "barrier_on_the_curves_eV": {"HSE06": "over 2.5", "DD-r²SCAN": "over 2.5", "HISS": "over 2.5", "r²SCAN": "over 2.5"}, "Marcus's_barrier_eV": {"HSE06": 1.38, "DD-r²SCAN": 2.22, "HISS": 1.71, "r²SCAN": 1.01}, "emitted_light_eV": {"HSE06": 3.43, "DD-r²SCAN": 4.45, "HISS": 3.93, "r²SCAN": 2.83}, "its_width_at_0_K_eV": {"HSE06": 0.64, "DD-r²SCAN": 0.66, "HISS": 0.66, "r²SCAN": 0.62}, "absorbed_light_that_frees_the_carrier_eV": {"HSE06": 7.6, "DD-r²SCAN": 8.86, "HISS": 8.39, "r²SCAN": 6.82}, "doubts_on_the_cross_section": "An attractive centre often captures much faster through its hydrogen-like states.", "direct_multiphonon_cross_section_at_300_K_cm²": {"HSE06": "under 1e-24", "DD-r²SCAN": "under 1e-24", "HISS": "under 1e-24", "r²SCAN": "under 1e-24"}, "in_HSE06": {"coupling_eV_per_u½Å": 0.01, "coupling_taken_at": "C_Al–Hf_Al(-1)", "Sommerfeld_factor_at_300_K": 31.0}}, "agreement_between_methods": {"the_level_lies": {"in the gap's upper half": "HSE06, DD-r²SCAN, HISS and r²SCAN"}, "the_electron's_capture_is": {"inverted": "HSE06, DD-r²SCAN, HISS and r²SCAN"}, "the_hole's_capture_is": {"inverted": "HSE06, DD-r²SCAN, HISS and r²SCAN"}, "range_of_λ_among_the_hybrids_as_percent_of_its_mean": 7}, "atoms_in_HSE06": {"orbital_that_takes_the_carrier": "By Löwdin's projections at x = 0.5 and one k-point, which can make like atoms differ, it has 54% on C1 (mostly p), 12% on Hf1 (mostly d), 11% on O1 (mostly p) and 6% on O8 (mostly p), and 0% on the half of the atoms that is furthest from the defect.", "bonds_and_near_distances_that_change_most_Å_from_-1_to_-2": ["Al1–C1 2.637 → 1.980", "O1–Al1 2.219 → 2.588", "Al1–O9 2.044 → 2.299", "O1–Al3 2.044 → 1.850", "C1–Hf1 2.241 → 2.407", "Al2–O1 1.902 → 1.781"], "columns": "atom | place at x = 0, in Å from the defect's middle | move to x = 1, in Å | moments at x = 0 and 1, in μB | Bader charges likewise", "nearest_atoms": ["C1 | 0.31 -1.01 0.37 | 0.66 -0.11 -0.15 | 0.58 0.00 | 0.65 -0.04", "Hf1 | -0.31 1.01 -0.37 | 0.11 -0.10 0.03 | 0.10 0.00 | 2.67 2.65", "O1 | 1.37 -1.32 0.99 | -0.08 0.07 0.45 | 0.12 0.00 | -1.53 -1.50", "O2 | 0.58 -0.02 -1.71 | -0.11 0.05 -0.17 | 0.01 0.00 | -1.54 -1.55", "O3 | -1.19 0.29 1.26 | 0.06 -0.06 -0.02 | 0.01 0.00 | -1.53 -1.56", "O4 | -2.08 1.53 -1.27 | 0.04 -0.02 0.01 | 0.01 0.00 | -1.63 -1.65", "O5 | 1.23 1.46 0.99 | 0.01 0.05 0.06 | 0.01 0.00 | -1.63 -1.63", "O6 | 0.66 2.79 -1.26 | 0.01 -0.01 0.01 | 0.00 0.00 | -1.66 -1.66", "O7 | -1.06 2.73 0.99 | 0.01 -0.01 0.02 | 0.00 0.00 | -1.68 -1.69", "O8 | 0.53 -2.66 -1.43 | -0.12 -0.07 -0.18 | 0.03 0.00 | -1.68 -1.71", "Al1 | 2.06 -2.76 -0.54 | -0.20 0.09 -0.10 | 0.01 0.00 | 2.58 2.54", "Al2 | 2.15 0.17 1.88 | -0.01 0.05 0.10 | 0.02 0.00 | 2.58 2.58", "Al3 | 2.10 -2.74 2.27 | 0.01 0.05 0.01 | 0.01 0.00 | 2.59 2.58", "O9 | 3.49 -2.68 0.91 | 0.01 0.03 0.05 | 0.00 0.00 | -1.72 -1.72"]}, "curves_in_HSE06": {"columns": "x | Q in u½Å | the cell's energy in eV above its own minimum, of C_Al–Hf_Al(-1) | of C_Al–Hf_Al(-2). Brackets mark a point that the curve leaves out, as one charge's electrons are changing their state there or before it, and a dash one that wasn't obtained.", "points": ["-0.63 | -2.89 | 2.556 | 4.016", "-0.45 | -2.07 | 1.378 | 2.942", "-0.30 | -1.36 | 0.601 | 2.248", "-0.17 | -0.77 | 0.192 | 1.894", "0.00 | 0.00 | 0.000 | 1.728", "0.17 | 0.76 | 0.150 | 1.794", "0.33 | 1.52 | 0.470 | 1.818", "0.50 | 2.29 | 0.739 | 1.511", "0.67 | 3.05 | 0.898 | 0.880", "0.83 | 3.81 | 1.129 | 0.260", "1.00 | 4.57 | 1.655 | 0.000", "1.13 | 5.15 | 2.339 | 0.170", "1.24 | 5.65 | 3.155 | 0.602", "1.36 | 6.21 | 4.304 | 1.390", "1.49 | 6.82 | 5.807 | 2.577"]}, "host_crystal": {"primitive_cell_Å": ["-4.7596 0.0000 0.0000", "2.3798 -4.1219 0.0000", "-2.3798 1.3740 4.3321"], "supercell_matrix": [[-2, -3, -1], [0, 2, -1], [3, 0, -1]], "nearest_image_Å": 12.7, "means_over_directions_in_r²SCAN": {"optical_permittivity": 3.1, "static_permittivity": 10.1, "mean_longitudinal_optical_phonon_meV": 108}, "masses_of_one_band_and_valley_in_HSE06": {"electron": {"density_of_states": 0.38, "harmonic_mean": 0.38}, "hole": {"density_of_states": 2.1, "harmonic_mean": 0.9}}}, "notes_on_the_results": {"notes_with_values_in_HSE06_unless_they_name_another_method": ["This C_Al–Hf_Al(-1) lies 0.35 eV above the lowest that was found at that charge, and so is metastable. The level between the two charges' lowest states is at 5.83 eV from the valence band's edge.", "C_Al–Hf_Al(-1) is never the lowest charge (a negative U), by at least 0.04 eV: 0 and -2 are equal at 5.86 eV from the valence band's edge.", "The search for starts, in HSE06 or r²SCAN, met a state well under its own lowest C_Al–Hf_Al(-2), at this charge or another, in which the host had rearranged further or another defect had formed. That state wasn't taken as a start.", "At its own structure C_Al–Hf_Al(-2) has a lower electronic state than the one whose values are given: by 0.02 eV in DD-r²SCAN (net spin 0 μB).", "At the other charge's structure C_Al–Hf_Al(-2) has a lower electronic state than the one whose values are given: by 0.16 eV in DD-r²SCAN (net spin 0 μB), 0.08 eV in HISS (net spin 0 μB) and 0.10 eV in r²SCAN (net spin 0 μB).", "In HSE06, DD-r²SCAN and HISS the level stops moving along the line before it reaches the conduction band. An excited state, which an extended curve may follow, or other motions could still take it there, so this doesn't show that electrons are captured slowly.", "In HSE06 and r²SCAN a curve has a hump between the minima, so the straight line is a poor path, and its barriers, phonon energies and cross-sections may be far off.", "In DD-r²SCAN and HISS an atom moves by over 0.6 Å, so one straight vibration describes the change only roughly.", "In r²SCAN the bound on the hole's barrier holds only on this straight line. Two parabolas with the mean relaxation energy would cross at under half that height, so a bent path may be far lower."]}, "run_times": ["HSE06 relaxation and search for lower electronic states in our DFT code, 4 runs (190 atoms): 24 to 34 s each on one H100.", "HSE06 in our DFT code: both charges' relaxations, the points of both curves, and the searches for lower electronic states (190 atoms): 226 s on one H100.", "HSE06 relaxation of the perfect supercell, and band edges in the primitive cell, in our DFT code (190 atoms): 22 s on one H200.", "HSE06 electron–phonon couplings with the band edges in our DFT code (190 atoms): 116 s on one H100.", "DD-r²SCAN in our DFT code: both charges' relaxations, the points of both curves, and the searches for lower electronic states (190 atoms): 484 s on one H100.", "DD-r²SCAN relaxation of the perfect supercell, and band edges in the primitive cell, in our DFT code (190 atoms): 14 s on one H200.", "HISS in our DFT code: both charges' relaxations, the points of both curves, and the searches for lower electronic states (190 atoms): 343 s on one H100.", "HISS relaxation of the perfect supercell, and band edges in the primitive cell, in our DFT code (190 atoms): 28 s on one H200.", "r²SCAN in our DFT code: both charges' relaxations, the points of both curves, and the searches for lower electronic states (190 atoms): 1,398 s on 32 vCPUs (Intel Xeon Platinum 8375C).", "r²SCAN relaxation of the perfect supercell, and band edges in the primitive cell, in our DFT code (190 atoms): 12 s on 32 vCPUs (AMD EPYC)."]}